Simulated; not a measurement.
{"material": "amorphous Ti₀.₇Ba₀.₃O₁.₄₆N₀.₁₆ on GaN", "family": "amorphous insulators on GaN and silicon carbide", "design": {"channel": "GaN", "host": "Ti", "guest": "Ba", "share": 0.3, "nitrogen": 0.1}, "what": "one cell of amorphous Ti₀.₇Ba₀.₃O₁.₄₆N₀.₁₆", "formula": "Ba11Ti26N6O54", "method": "Quenched from the melt with the learned potential PET-MAD, which also gave the vibrations, and relaxed with its cell in r²SCAN (our DFT code). The gap with vibrations is from one snapshot, so its difference from the gap at rest is noisy. A gap is at Γ. It passes over one filled level for every 20 anions, and up to as many empty ones that are spread over fewer than ten atoms. The optical permittivity is from r²SCAN in VASP.", "check_against_measurements": {"summary": "Barriers for holes were compared with 18 photoemission values from three groups, mostly of simple oxides on GaN. A change of insulator within one group's values was 0.63 eV off, against 1.03 eV for predicting no change, but among the metal oxides alone it was hardly better than predicting no change. Barriers for electrons failed the same check (1.6 eV off, no better than no change), and oxynitrides, the interface's own dipole and the other properties are unchecked.", "properties": {"barrier for holes": {"bar": "missed, with an error in a change of 0.63 eV, where 0.5 was allowed and predicting no change gives 1.03", "least_change_taken_as_resolved": "0.65 eV"}}, "failed": {"barrier for electrons": "an error in a change of 1.63 eV, against a bar of 0.50 and 1.60 for predicting no change"}}, "known_limit": "Against 12 measured cases on GaN and SiC, ten of this method's conduction edges were within about 0.8 eV, as often high as low. MgO's was about 3 eV too low, and that of an oxide of Al and Ti 1.5 eV too high. So a change in the barrier for electrons between insulators was no better than predicting none.", "caveats": ["By our own rule, a cell is partly crystallised if its cations' strongest Bragg peak is over half a perfect crystal's. Glassy ones have 0.15 to 0.4 of it, and some lie between.", "The hybrid's gaps of these glasses can miss those of real films by about 2 eV either way. Silica's is 9.9 eV against a measured 8.9 (Afanas'ev and Stesmans, 2000), and MgO's barriers on GaN are 2.3 eV for holes and 0.1 for electrons, against a measured 1.2 and 2.8 (Supardan and colleagues, 2019)."], "quench_ps": 13.8, "partly_crystallised": false, "gap_ev": {"r2scan": 3.307, "hse06": 4.39, "dielectric_dependent_pbe0": 5.121, "dielectric_dependent_pbe0_with_vibrations": 4.792}, "cations": {"Ba": {"anions_around": 6.818, "median_bond_angstrom": 2.742}, "Ti": {"anions_around": 4.962, "median_bond_angstrom": 1.908}}, "largest_force_left_ev_angstrom": 0.045, "structure_from_learned_potential": {"lattice_angstrom": [[11.534, 0.0, 0.0], [0.0, 11.534, 0.0], [0.0, 0.0, 11.534]], "sites_fractional": [["O", 0.6839, 0.0087, 0.0064], ["Ba", 0.0371, 0.1092, 0.8281], ["Ba", 0.6604, 0.6561, 0.8387], ["Ba", 0.7154, 0.4456, 0.5612], ["O", 0.4527, 0.1117, 0.5279], ["O", 0.6095, 0.8892, 0.2132], ["O", 0.5756, 0.8575, 0.9041], ["Ti", 0.3414, 0.1526, 0.8762], ["O", 0.8286, 0.4238, 0.0307], ["Ti", 0.953, 0.3455, 0.3085], ["O", 0.386, 0.1708, 0.0294], ["Ti", 0.5085, 0.1462, 0.6842], ["Ba", 0.6812, 0.2449, 0.0034], ["O", 0.8195, 0.5405, 0.7294], ["O", 0.2835, 0.5021, 0.3533], ["O", 0.7965, 0.8591, 0.8059], ["O", 0.8454, 0.7866, 0.3028], ["Ti", 0.5105, 0.7213, 0.5202], ["O", 0.2811, 0.3418, 0.1762], ["O", 0.7731, 0.1191, 0.8328], ["O", 0.5357, 0.5215, 0.6927], ["Ba", 0.2761, 0.9635, 0.3678], ["O", 0.9116, 0.0039, 0.4151], ["Ti", 0.7005, 0.3048, 0.2939], ["O", 0.5416, 0.7273, 0.0877], ["Ti", 0.2527, 0.3486, 0.7404], ["Ti", 0.4518, 0.2232, 0.4174], ["N", 0.0739, 0.4193, 0.3845], ["O", 0.208, 0.0878, 0.1937], ["Ti", 0.5016, 0.3874, 0.7665], ["O", 0.0633, 0.5774, 0.721], ["O", 0.616, 0.3746, 0.1885], ["O", 0.8998, 0.0307, 0.6515], ["N", 0.9588, 0.6564, 0.9094], ["Ti", 0.3213, 0.1862, 0.1721], ["Ti", 0.0766, 0.6052, 0.031], ["O", 0.771, 0.7656, 0.0312], ["O", 0.4767, 0.3834, 0.4387], ["N", 0.4986, 0.0753, 0.8332], ["Ti", 0.1434, 0.2876, 0.475], ["O", 0.0625, 0.8237, 0.3292], ["O", 0.4313, 0.1401, 0.2814], ["O", 0.4742, 0.6104, 0.2668], ["Ti", 0.6465, 0.8585, 0.0582], ["Ti", 0.9597, 0.3506, 0.0033], ["Ti", 0.1774, 0.4421, 0.2424], ["Ti", 0.9453, 0.5124, 0.8093], ["O", 0.62, 0.2148, 0.3985], ["O", 0.3558, 0.8395, 0.1994], ["Ba", 0.7382, 0.5795, 0.1832], ["O", 0.0187, 0.8488, 0.7977], ["O", 0.1814, 0.6965, 0.9435], ["O", 0.1781, 0.379, 0.6017], ["O", 0.4854, 0.8323, 0.4077], ["O", 0.09, 0.1604, 0.5794], ["Ti", 0.887, 0.8737, 0.6723], ["Ti", 0.9079, 0.8063, 0.9376], ["Ti", 0.9266, 0.8475, 0.4331], ["N", 0.6199, 0.2689, 0.7004], ["O", 0.0076, 0.8068, 0.5661], ["O", 0.3784, 0.6292, 0.5209], ["O", 0.9722, 0.6258, 0.16], ["O", 0.8091, 0.4191, 0.3466], ["Ba", 0.9817, 0.0735, 0.1834], ["Ti", 0.431, 0.5289, 0.3975], ["Ti", 0.9501, 0.127, 0.5199], ["Ti", 0.3947, 0.6349, 0.7329], ["O", 0.192, 0.5652, 0.1484], ["O", 0.2751, 0.2373, 0.4155], ["O", 0.8138, 0.2214, 0.2319], ["O", 0.9475, 0.3543, 0.8327], ["N", 0.9877, 0.863, 0.0671], ["O", 0.9462, 0.197, 0.0106], ["O", 0.0314, 0.363, 0.1714], ["O", 0.078, 0.4685, 0.9639], ["O", 0.8415, 0.2313, 0.566], ["Ti", 0.7494, 0.161, 0.6885], ["Ba", 0.4042, 0.5146, 0.0555], ["Ba", 0.1467, 0.608, 0.5141], ["Ti", 0.9724, 0.7765, 0.2028], ["O", 0.2524, 0.0322, 0.8639], ["O", 0.5952, 0.6092, 0.459], ["O", 0.6488, 0.0402, 0.6614], ["O", 0.7958, 0.8412, 0.545], ["N", 0.3856, 0.2547, 0.7297], ["O", 0.4287, 0.66, 0.8751], ["Ti", 0.4871, 0.7764, 0.2366], ["Ba", 0.3491, 0.8566, 0.9641], ["O", 0.3375, 0.4749, 0.7775], ["Ba", 0.6573, 0.9896, 0.4103], ["O", 0.5457, 0.4083, 0.9098], ["Ti", 0.6396, 0.9925, 0.8477], ["Ti", 0.1092, 0.7119, 0.8007], ["O", 0.2498, 0.7135, 0.7182], ["O", 0.2058, 0.2619, 0.8621], ["O", 0.5074, 0.7497, 0.674], ["O", 0.0076, 0.2102, 0.3837]]}, "structure_after_r2scan": {"lattice_angstrom": [[11.386, 0.606, 0.127], [0.606, 11.792, 0.258], [0.127, 0.258, 11.584]], "sites_fractional": [["O", 0.6841, 0.0088, 0.0061], ["Ba", 0.0461, 0.1314, 0.8209], ["Ba", 0.6628, 0.6886, 0.7801], ["Ba", 0.7424, 0.4487, 0.5654], ["O", 0.4541, 0.1097, 0.5245], ["O", 0.5699, 0.91, 0.2089], ["O", 0.5776, 0.8657, 0.912], ["Ti", 0.3531, 0.1604, 0.8771], ["O", 0.8143, 0.4135, 0.0207], ["Ti", 0.9469, 0.3364, 0.3073], ["O", 0.3964, 0.1766, 0.0286], ["Ti", 0.5159, 0.1492, 0.6724], ["Ba", 0.6843, 0.2391, 0.0007], ["O", 0.839, 0.5449, 0.7239], ["O", 0.2643, 0.5081, 0.346], ["O", 0.7902, 0.8694, 0.8068], ["O", 0.848, 0.9013, 0.2936], ["Ti", 0.5088, 0.7044, 0.4955], ["O", 0.2738, 0.3446, 0.1727], ["O", 0.7809, 0.1165, 0.8257], ["O", 0.5497, 0.5188, 0.6907], ["Ba", 0.2815, 0.996, 0.3961], ["O", 0.0291, 0.978, 0.4307], ["Ti", 0.7011, 0.2937, 0.2998], ["O", 0.5389, 0.7364, 0.1018], ["Ti", 0.2518, 0.3594, 0.7325], ["Ti", 0.4595, 0.2222, 0.4111], ["N", 0.0575, 0.4151, 0.3839], ["O", 0.2169, 0.1001, 0.2], ["Ti", 0.5041, 0.3826, 0.7483], ["O", 0.0896, 0.5608, 0.7451], ["O", 0.6151, 0.3559, 0.1868], ["O", 0.9308, 0.0281, 0.6537], ["N", 0.9333, 0.6703, 0.9015], ["Ti", 0.3268, 0.19, 0.1704], ["Ti", 0.0493, 0.6247, 0.0404], ["O", 0.7793, 0.7904, 0.0803], ["O", 0.4858, 0.3787, 0.4228], ["N", 0.5084, 0.0837, 0.8235], ["Ti", 0.1409, 0.2891, 0.476], ["O", 1.0, 0.7353, 0.3537], ["O", 0.4371, 0.1418, 0.2821], ["O", 0.4909, 0.6301, 0.3194], ["Ti", 0.6321, 0.8677, 0.0684], ["Ti", 0.9596, 0.3495, 0.0072], ["Ti", 0.1612, 0.4417, 0.2439], ["Ti", 0.9584, 0.5151, 0.8198], ["O", 0.6262, 0.1915, 0.3943], ["O", 0.3295, 0.8433, 0.2056], ["Ba", 0.7051, 0.5567, 0.1568], ["O", 0.0174, 0.8674, 0.8308], ["O", 0.1704, 0.6804, 0.9367], ["O", 0.1599, 0.3753, 0.6019], ["O", 0.4694, 0.8378, 0.4072], ["O", 0.1151, 0.1534, 0.5808], ["Ti", 0.9046, 0.8798, 0.6853], ["Ti", 0.9045, 0.8148, 0.9402], ["Ti", 0.9343, 0.86, 0.4213], ["N", 0.6238, 0.2658, 0.6801], ["O", 0.0161, 0.7697, 0.6396], ["O", 0.3847, 0.5969, 0.5246], ["O", 0.9266, 0.6165, 0.164], ["O", 0.7927, 0.4108, 0.3433], ["Ba", 0.9984, 0.0607, 0.185], ["Ti", 0.4091, 0.5189, 0.3927], ["Ti", 0.9855, 0.1128, 0.5198], ["Ti", 0.3969, 0.6334, 0.7197], ["O", 0.1647, 0.5648, 0.1485], ["O", 0.28, 0.2529, 0.4126], ["O", 0.8338, 0.2194, 0.2435], ["O", 0.9679, 0.3563, 0.8394], ["N", 0.005, 0.8101, 0.0789], ["O", 0.96, 0.1961, 0.0146], ["O", 0.0261, 0.361, 0.1726], ["O", 0.0494, 0.4841, 0.9774], ["O", 0.8575, 0.2187, 0.559], ["Ti", 0.7586, 0.1529, 0.6759], ["Ba", 0.3272, 0.4814, 0.9882], ["Ba", 0.1226, 0.5964, 0.5173], ["Ti", 0.9127, 0.7666, 0.1963], ["O", 0.2645, 0.0489, 0.8764], ["O", 0.6574, 0.6609, 0.4955], ["O", 0.6645, 0.0406, 0.652], ["O", 0.8257, 0.8663, 0.5421], ["N", 0.386, 0.2602, 0.7126], ["O", 0.4328, 0.6529, 0.8623], ["Ti", 0.4694, 0.7893, 0.2423], ["Ba", 0.3343, 0.8383, 0.9652], ["O", 0.3377, 0.4791, 0.7548], ["Ba", 0.6422, 0.9692, 0.4172], ["O", 0.5221, 0.3758, 0.8967], ["Ti", 0.6517, 0.994, 0.8523], ["Ti", 0.1044, 0.7137, 0.7883], ["O", 0.2448, 0.7177, 0.7127], ["O", 0.2218, 0.2885, 0.8706], ["O", 0.4802, 0.748, 0.646], ["O", 0.0242, 0.204, 0.3836]]}, "run_times": ["r²SCAN and HSE06 on the channel's crystal in our DFT code (4 atoms): 11 s on 16 vCPUs (Intel Xeon).", "melt, quench and vibrations of the glass with PET-MAD, 6 runs (97 atoms): 1,449 to 1,665 s each on 4 vCPUs (AMD EPYC).", "r²SCAN relaxation of the glass in our DFT code, 6 runs (97 atoms): 287 to 1,271 s each on 16 vCPUs (Intel Xeon).", "levels of the glass in our DFT code, once with HSE06 and twice with dielectric-dependent PBE0, 6 runs (97 atoms): 453 to 743 s each on 16 vCPUs (Intel Xeon).", "melt and quench of the insulator on the channel with PET-MAD, 10 runs (281 atoms): 1,056 to 3,447 s each on 16 vCPUs (AMD EPYC).", "r²SCAN relaxation of the stack in our DFT code, 10 runs (371 atoms): 430 to 963 s each on 16 vCPUs (Intel Xeon)."]}